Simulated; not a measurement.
{"material": "A free film of non-polar orthorhombic (Pbcn) HfO2 with (101) faces, 12 layers of cations thick, at its crystal's own lattice, bare", "series": ["A free film of non-polar orthorhombic (Pbcn) HfO2 with (101) faces, at its crystal's own lattice, bare. What changes is the thickness.", "A free film of HfO2 with faces that come from the fluorite cube's {110}, 12 layers of cations thick, at its crystal's own lattice, bare. What changes is the phase and its face.", "A free film of a compound in the phase non-polar orthorhombic (Pbcn) with (101) faces, 12 layers of cations thick, at its crystal's own lattice, bare. What changes is the compound."], "method": "Plane-wave PAW DFT in VASP 6.6.1, with static nuclei and a 600 eV cutoff, on a neutral periodic film of Hf24O48 with 14 Å of vacuum and a dipole correction. It was cut from the crystal's r²SCAN+rVV10 structure (indexed on a cell of 4.899, 5.708 and 5.204 Å at 90.0°, 90.0° and 90.0°), with a face of 5.708 × 7.148 Å at 90.0°. Energies are on a 2×1 k-mesh that is shifted off Γ. Levels are on a 2×2 one with Γ, which can miss a band's edge, and so are HSE06's energies, as differences from r²SCAN+rVV10's. One-shot HSE06 is HSE06's energy and levels on r²SCAN+rVV10's orbitals, without self-consistency. There is no vibrational energy, substrate or electrode. The learned potential PET-MAD, with an electrostatic term of ours, relaxed 605 arrangements of a face on 2 cuts of the crystal, with the inside held, and then 41 whole films. It also relaxed 10 starts made from the forms that like films take at another thickness or strain, in a smaller cell or in a like compound. With steps from PET-MAD, r²SCAN+rVV10 relaxed 2 structures, and this is the lowest that keeps the phase. The others ended +0.15 eV from it. No larger cell was searched, and no other phase unless this film or a like one fell into it. Every atom was free, with no symmetry. The other functionals' values are single points on that structure and on its crystal's. By our own marks, a film keeps its phase if at most a twentieth of its middle layers' bonds break, as few are new, and as vectors they lie within 0.35 Å of the crystal's on average. A bond that moves by over 1.2 Å counts as broken.", "known_errors": ["r²SCAN+rVV10's bare surface energies, as means over Wulff shapes, against 17 measured on oxides, nearly all by calorimetry on powders: 28% off on average (our mark is 25%), and 7 are too large in size; the changes between them are 79% off (mark 50%), and 37 of 49 go the right way. This missed our marks. The measurements disagree too: monoclinic ZrO2 has 3.45 J/m² by its heat of solution (Radha et al., 2009), and 1.93 by that of adsorbing water (Drazin and Castro, 2015).", "r²SCAN+rVV10's shifts of the outer atoms, against 18 from diffraction on TiO2, Al2O3, MgO and ZnO: 64% off on average (our mark is 40%), and 12 are too large in size; 16 of 18 have the right sign. This missed our marks.", "The crystals' ionisation energies in HSE06, one-shot or self-consistent, against 9 from photoemission on oxides and GaN: 7% off on average (our mark is 10%), and 3 are too large in size; the changes between them are 71% off (mark 50%), and 24 of 27 go the right way. This missed our marks.", "A search with twice the effort, from another seed, found a lower form, by over 0.02 J/m², in 0 of 40 bare films that keep their phase. The largest gain was 0.00 J/m², or 0% of their mean surface energy.", "The records give the forms so found, but a film with no such start may have missed as much.", "In PBEsol, Quantum ESPRESSO's energies for each area differ from VASP's by 1.1% on average, in 82 of our bare films.", "On average over the 348 of our bare HfO2 films that had both, one-shot HSE06 differs from self-consistent HSE06 by 0.3% in the energy for each area, +0.05 eV (+0.6%) in the ionisation energy and +0.13 eV (+2.5%) in the gap.", "Another code, our DFT code, with its own PAW files, puts the polar, antipolar and tetragonal crystals' r²SCAN+rVV10 energies over the monoclinic's within 2.1 meV per cation of VASP's, and within 3.5%."], "thickness_at_the_crystal's_density_nm": 2.14, "r²SCAN+rVV10_phase": "Of the 66 bonds that its middle has as cut, it has broken 0, and it has made 0 new. As vectors they lie 0.04 Å from the crystal's. The coordination there is 5.9. So it keeps its phase.", "energies": {"about": "The film's energy over that of its crystal, for the area of its two faces, so it's their mean.", "surface_energy_J_per_m2": {"r²SCAN+rVV10": 1.944, "r²SCAN": 1.736, "PBEsol": 1.581, "LDA": 1.785, "one-shot HSE06": 1.642, "spread_as_percent_of_the_main_value": 19}, "the_compound's_usual_phase": "monoclinic (P2₁/c)", "the_film's_energy_over_that_phase's_crystal_meV_per_cation": {"r²SCAN+rVV10": 532.9, "r²SCAN": 461.2, "PBEsol": 468.7, "LDA": 563.7, "one-shot HSE06": 413.8}, "its_own_crystal's_part_of_that_meV_per_cation": {"r²SCAN+rVV10": 120.4, "r²SCAN": 92.7, "PBEsol": 133.1, "LDA": 184.9, "one-shot HSE06": 65.4}}, "r²SCAN+rVV10_stress": {"about": "The film's stress beyond its crystal's, as the mean of its two faces. It's positive where a face would shrink, and x is along the cell's first axis.", "surface_stress_N_per_m": {"xx": 3.18, "yy": 5.73, "xy": 0.13}}, "levels_eV": {"the_top's_vacuum_over_the_bottom's": {"r²SCAN+rVV10": 0.0, "r²SCAN": 0.0, "PBEsol": 0.0, "LDA": 0.0}, "about_the_edges": "Against the vacuum beside each face. The film's own edges are its last filled and first empty levels, wherever in the film they lie. The crystal's edges are those of the bulk, placed by the mean potential at the middle layers' cations, so they leave out surface states and confinement.", "the_film's_own_edges": {"r²SCAN+rVV10": {"top": {"ionisation_energy": 6.77, "electron_affinity": 2.34}, "bottom": {"ionisation_energy": 6.76, "electron_affinity": 2.34}, "gap": 4.42}, "one-shot HSE06": {"top": {"ionisation_energy": 7.51, "electron_affinity": 1.97}, "bottom": {"ionisation_energy": 7.51, "electron_affinity": 1.97}, "gap": 5.54}}, "the_crystal's_edges": {"r²SCAN+rVV10": {"top": {"ionisation_energy": 7.27, "electron_affinity": 1.89}, "bottom": {"ionisation_energy": 7.27, "electron_affinity": 1.89}, "gap": 5.38}, "one-shot HSE06": {"top": {"ionisation_energy": 8.0, "electron_affinity": 1.41}, "bottom": {"ionisation_energy": 8.0, "electron_affinity": 1.41}, "gap": 6.59}}}, "r²SCAN+rVV10_structure": {"about": "Coordinations are Hoppe's effective ones, with their weighted bond lengths. An anion's charge is Bader's, with its hydrogens'. A face's anions are those down to 1.2 Å under its outer layer of cations.", "space_group_within_0.05_A": "P-1", "its_cut_leaves_two_like_faces": true, "the_crystal": {"coordination": 5.9, "bond_A": 2.081, "bader_charge_e": 2.67, "anions": ["8 O on 3 cations at 2.09 Å, -1.33 e"]}, "layers_of_cations_from_the_top": {"coordination": [5.0, 5.4, 5.7, 5.9, 5.9, 5.9, 5.9, 5.9, 5.9, 5.7, 5.4, 5.0], "bond_A": [2.075, 2.094, 2.072, 2.08, 2.08, 2.081, 2.081, 2.08, 2.08, 2.072, 2.094, 2.075], "bader_charge_e": [2.61, 2.64, 2.65, 2.67, 2.67, 2.67, 2.67, 2.67, 2.67, 2.65, 2.64, 2.61]}, "spacings_between_them_A": [1.19, 2.1, 1.667, 1.85, 1.746, 1.817, 1.746, 1.85, 1.667, 2.1, 1.19], "their_changes_from_the_crystal's_percent": [-33.3, 17.7, -6.5, 3.7, -2.1, 1.9, -2.1, 3.7, -6.5, 17.7, -33.3], "each_face's_anions_and_any_foreign_ones_inside": {"top": ["2 O on 2 cations at 2.01 Å, -1.26 e", "3 O on 3 cations at 2.12 Å, -1.32 e"], "bottom": ["2 O on 2 cations at 2.01 Å, -1.26 e", "3 O on 3 cations at 2.12 Å, -1.32 e"]}, "cell_A": [[5.708, 0.0, 0.0], [0.0, 7.148, 0.0], [0.0, 0.0, 34.3]], "fractional_positions": {"O": "0.8857 0.3753 0.7956; 0.4405 0.5212 0.7863; 0.0075 0.8532 0.7855; 0.5689 0.8986 0.7772; 0.1612 0.1446 0.7490; 0.6309 0.2193 0.7367; 0.0841 0.6120 0.7299; 0.5981 0.6105 0.7229; 0.8931 0.9274 0.6967; 0.4012 0.9371 0.6889; 0.3901 0.3344 0.6780; 0.8970 0.3681 0.6714; 0.1201 0.6555 0.6415; 0.6159 0.6847 0.6348; 0.5999 0.0788 0.6234; 0.0989 0.0939 0.6208; 0.8976 0.3920 0.5885; 0.3958 0.4130 0.5839; 0.3922 0.8084 0.5730; 0.8928 0.8328 0.5674; 0.1065 0.1250 0.5368; 0.6055 0.1495 0.5312; 0.6015 0.5453 0.5202; 0.1014 0.5660 0.5156; 0.8943 0.8617 0.4844; 0.3943 0.8823 0.4799; 0.3902 0.2781 0.4688; 0.8892 0.3027 0.4633; 0.1030 0.5948 0.4327; 0.6036 0.6192 0.4270; 0.6000 0.0146 0.4161; 0.0982 0.0356 0.4115; 0.8968 0.3336 0.3792; 0.3956 0.3489 0.3767; 0.3800 0.7429 0.3652; 0.8757 0.7719 0.3585; 0.0987 0.0593 0.3287; 0.6057 0.0931 0.3220; 0.5944 0.4904 0.3111; 0.1025 0.5000 0.3033; 0.3977 0.8169 0.2771; 0.9117 0.8156 0.2701; 0.3647 0.2082 0.2633; 0.8345 0.2829 0.2510; 0.4268 0.5289 0.2228; 0.9881 0.5743 0.2146; 0.5551 0.9064 0.2137; 0.1099 0.0522 0.2044", "Hf": "0.8452 0.1151 0.7761; 0.7660 0.6265 0.7755; 0.2812 0.8669 0.7440; 0.3315 0.3977 0.7383; 0.8376 0.6585 0.6800; 0.6862 0.1440 0.6798; 0.1829 0.3714 0.6314; 0.3270 0.8795 0.6312; 0.6785 0.6106 0.5775; 0.8229 0.1139 0.5773; 0.1784 0.8440 0.5265; 0.3199 0.3473 0.5265; 0.6758 0.0804 0.4736; 0.8174 0.5837 0.4735; 0.1728 0.3137 0.4228; 0.3174 0.8170 0.4225; 0.6687 0.5479 0.3688; 0.8129 0.0560 0.3686; 0.3096 0.2835 0.3202; 0.1582 0.7689 0.3200; 0.6642 0.0298 0.2617; 0.7145 0.5606 0.2560; 0.2297 0.8010 0.2245; 0.1505 0.3124 0.2239"}}, "run_times": ["a crystal's r²SCAN+rVV10 relaxation in VASP, with steps from PET-MAD, 2 runs (12 atoms): 415 to 473 s each on 16 vCPUs (AMD EPYC).", "a search of the faces with the learned potential PET-MAD, 3 runs (72 atoms): 142 to 378 s each on 16 vCPUs (Intel Xeon).", "a film's r²SCAN+rVV10 relaxation in VASP, with steps from PET-MAD, 2 runs (72 atoms): 635 to 1,709 s each on 16 vCPUs (AMD EPYC).", "relaxations with the learned potential PET-MAD, 2 runs (72 atoms): 42 to 71 s each on 8 vCPUs (AMD EPYC).", "a film's single points in VASP, in r²SCAN+rVV10, r²SCAN, PBEsol and the LDA, with Bader's charges by critic2 (72 atoms): 1,446 s on 16 vCPUs (AMD EPYC).", "a film's one-shot HSE06 single point in VASP, after one in r²SCAN+rVV10 (72 atoms): 1,390 s on 32 vCPUs (AMD EPYC).", "a crystal's single points in VASP, in r²SCAN+rVV10, r²SCAN, PBEsol and the LDA, with Bader's charges by critic2 (12 atoms): 142 s on 8 vCPUs (Intel Xeon).", "a crystal's one-shot HSE06 single point in VASP, after one in r²SCAN+rVV10, 3 runs (12 atoms): 134 to 192 s each on 8 vCPUs (AMD EPYC, Intel Xeon).", "a crystal's single points in VASP, in r²SCAN+rVV10, r²SCAN, PBEsol and the LDA, with Bader's charges by critic2, 2 runs (12 atoms): 176 to 228 s each on 16 vCPUs (AMD EPYC)."]}